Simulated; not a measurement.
{"formula": "Tl3Mn2Cl2F5", "space_group": "I4/mmm", "property": "orbital make-up of the electronic states", "method": {"name": "r²SCAN+U+rVV10 (U = 1.7 eV on Mn), with Löwdin's projections of the states", "program": "our DFT code", "known_error": "In our tests on eleven compounds of Cr to Ni, VASP's U, which acts on other orbitals than our DFT code's, gave the d states 1 to 9 points more of the valence edge, in one made the lowest empty state another band's, and moved the d states' centre up by up to 0.4 eV and the anion's p down by up to 0.6 in the five where those were compared, while another choice of orbitals often changes a share by 10 to 60% of itself."}, "notes": ["Our DFT code projects the states on free atoms' orbitals, made orthogonal by Löwdin's method, and our own script averages over energy, so counts and shares are approximate.", "A shell's centre is the mean energy of the middle 80% of its filled states, over all its element's atoms, and its marks are the means around their 10% and 90% points. Its count includes its share of the bonds, so a formally empty shell has one too.", "What a shell has below the lowest energy that is counted, as in the 2s bands of N, O and F, is left out, so its count can be short.", "Energies are from the valence-band top, and states are counted down to −12 eV, or −17 for Tl 6s. A shell may have gaps between its marks, so its centre is a mean and needn't be a level. Weight in a distant band can pull a mark far out, and the centre too.", "The U lowers the filled states of the shell that it acts on and raises the empty ones, so these figures depend on its size.", "The shares of the highest filled and the lowest empty state are means over any states that are degenerate with them. Those within 0.3 eV can differ, since a flatter band nearby can outweigh that state.", "The rest of the states lies in shells that aren't named, such as most elements' outer s, or in no orbital, as between the atoms. Most metals' empty p shells aren't projected on, so their neighbours' counts and shares take in part of that weight.", "These states are calculated without spin–orbit coupling, which would split Tl 6p.", "The remaining notes are on the crystal's structure and ground state.", "In our tests on five chlorides and bromides, the gap in r²SCAN with a U was up to 1.5 eV too narrow. We have tested no fluoride, whose gap may be several eV too narrow.", "With spin–orbit coupling a gap in r²SCAN+U+rVV10 is usually too narrow, so it needn't be nearer the real one than the gap without.", "r²SCAN+U+rVV10 can choose the wrong magnetic order, or give one to a crystal that really has none."], "values": {"filled_shells": {"Tl 6s": {"electrons_per_atom": 1.9, "centre_eV": -3.11, "lower_mark_eV": -5.6, "upper_mark_eV": -0.6}, "Tl 6p": {"electrons_per_atom": 0.6, "centre_eV": -3.6, "lower_mark_eV": -5.2, "upper_mark_eV": -1.5}, "Mn 3d": {"electrons_per_atom": 5.1, "centre_eV": -2.07, "lower_mark_eV": -5.1, "upper_mark_eV": -0.5}, "Cl 3p": {"electrons_per_atom": 5.4, "centre_eV": -2.51, "lower_mark_eV": -4.4, "upper_mark_eV": -0.7}, "F 2p": {"electrons_per_atom": 5.7, "centre_eV": -4.11, "lower_mark_eV": -5.6, "upper_mark_eV": -2.2}}, "shares_within_0.3_eV_of_the_valence_band_top_percent": {"Cl 3p": 36, "Tl 6s": 26, "Mn 3d": 25, "F 2p": 9, "Tl 6p": 2, "the rest": 1}, "shares_within_0.3_eV_of_the_conduction_band_bottom_percent": {"Tl 6p": 72, "F 2p": 3, "Mn 3d": 3, "Tl 6s": 2, "Cl 3p": 2, "the rest": 18}, "shares_of_the_highest_filled_state_percent": {"Cl 3p": 46, "Tl 6s": 42, "F 2p": 6, "Mn 3d": 3, "Tl 6p": 2, "the rest": 1}, "shares_of_the_lowest_empty_state_percent": {"Tl 6p": 72, "Tl 6s": 4, "F 2p": 2, "Mn 3d": 2, "Cl 3p": 1, "the rest": 19}}, "structure": {"cell": {"a": 4.31, "c": 23.944}, "sites": [["Tl", "2a", 0, 0, 0], ["Tl", "4e", 0, 0, 0.1712], ["Mn", "4e", 0, 0, 0.4133], ["Cl", "4e", 0, 0, 0.3062], ["F", "2b", 0, 0, 0.5], ["F", "8g", 0, 0.5, 0.0846]], "relaxed_in": "r²SCAN+U+rVV10 (U = 1.7 eV on Mn)", "starting_structure": "a calculated one from the Alexandria database"}, "ground_state": {"method": "r²SCAN+U+rVV10", "program": "our DFT code", "energy_above_hull_meV_per_atom": 17, "magnetic_order": "antiferromagnetic"}, "run_times": {"this_property": ["Our DFT code, r²SCAN+U+rVV10 single point with density of states (24 atoms, 100 k-points, 900-point k-mesh for the density of states, spin-polarised): 2.2 min on 16 vCPUs (Intel Xeon)."]}}